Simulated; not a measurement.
{"material": "amorphous Al₃O₃N", "defect": "Cl in place of O", "method": "These results are calculated by density functional theory, in the hybrid HSE06 unless a key names another functional. The film is modelled by 6 periodic cells, with no surface, which were chosen from 12 for a low energy and a wide gap. First the learned potential PET-MAD-S 1.6 quenched them from the melt at about 60 K/ps, with springs to keep hot anions from pairing. r²SCAN then aged each by keeping whichever of over 100 local disturbances lowered it, and r²SCAN+rVV10 relaxed it to zero stress. Plain r²SCAN then relaxed its atoms once more. Each site is a random O atom of a cell. The film only relaxes about the defect, and isn't melted or annealed with it, so an impurity that was there during growth may be bonded otherwise. Our plane-wave PAW DFT code relaxed each charge at fixed volume and spin, first in r²SCAN (500 eV) from distorted starts and from the neighbouring charges' structures, and then in HSE06 (450 eV) from the best of those, at the k-point (¼, ¼, ¼), with Γ too for the band edges. Spin–orbit coupling and zero-point motion are left out. Charged cells have Kumagai and Oba's correction, and vertical levels that of Gake et al., both in our own code, with the film's dielectric constants from perturbation theory in r²SCAN, at Γ in one to three of its cells.", "known_error": "In our tests, mostly on vacancies, H and main-group guests in oxides and nitrides, a site's thermodynamic level in HSE06 moved by 0.05 eV in VASP at the same structures (root mean square), by 0.2 in a cell four times as large, and by 0.2 with 60% more starts, which moved a mean of six sites by 0.1. Most hardly moved, and a few by 1 eV or more. Those starts moved HSE06's vertical levels by 0.4 eV, and formation energies in both HSE06 and r²SCAN by 0.2, apart from two sites in Si₃N₄. Where we compared them, HSE06's gaps of such cells lay from about 1.5 eV under measured ones (SiO₂ and AlN) to about 1 over (Nb₂O₅), so whether a level near an edge is in a real film's gap isn't settled.", "check_against_measurements": "We found no measured level of an identified defect in an amorphous nitride. In HSE06, eleven vertical levels in amorphous oxides were 0.9 eV from measured absorption, photoemission and detrapping energies (root mean square), which misses our bar of 0.6, though an absorption also has the attraction that these leave out. The error in a change was 1.2 eV, against 2.1 for predicting none. HSE06's thermodynamic levels in two silicate glasses failed against redox potentials in melts: under 80% of pairs were in order, and changes were worse than predicting none. A melt compensates each charge and these cells don't, and the errors follow the defect's charge, by about 1 eV for each unit.", "definitions": "A level is the Fermi level at which two relaxed charges are equal in energy, whatever barrier lies between them. A vertical level keeps the atoms of its first charge, and has no attraction between electron and hole. Each method's edges are its own highest filled and lowest empty levels of the same cell with nothing added. They can be tail states, and they and the film's own traps can lie on the miscoordinated atoms that a fast quench leaves. U is the level at which a charge gains an electron less that at which it loses one. It is given only at sites where every carrier is on or beside the defect, so its mean needn't be the difference of the mean levels. A carrier counts as spread if under about half of it lies in a sphere of 15 atoms' volume. So small a cell can't hold a shallow, hydrogen-like state. A state with no unpaired electron is spin-restricted. Each method has its own state of each charge, which is the lowest that it found, except that one with a spread carrier has to be 0.7 eV lower to count, and one with a carrier trapped elsewhere 0.5 eV. Charges that weren't tried can be lower, as the film itself can trap further carriers. A bond is any contact within 0.45 Å of the covalent radii's sum that no third atom bridges at over 80°. Formation energies have the Fermi level at the method's own valence edge, and exchange atoms with Cl₂ molecules and O₂ molecules. They leave out what the glass itself gained, where undoing the defect shows a gain. An atom's spin or share is that in its Voronoi cell.", "charges_tried": ["+1", "0", "−1"], "site": "5 of 6", "place_angstrom": [6.93, 2.8, 9.66], "bonds_of_the_O_that_was_there_in_r2scan": "Al at 1.78, Al at 1.79, Al at 1.87 Å", "the_host_cells_atoms_by_number_of_bonds_in_r2scan": {"Al": {"4": 36, "5": 11, "6": 1}, "N": {"3": 1, "4": 15}, "O": {"2": 4, "3": 42, "4": 2}}, "structure_before_relaxing_made_from_the_r2scan_host": {"lattice_angstrom": [[10.747, 0.063, -0.013], [0.063, 10.607, -0.083], [-0.013, -0.084, 10.771]], "positions_angstrom": {"Al1": [4.97, 9.15, 8.51], "Al2": [7.06, 2.81, 0.68], "Al3": [4.66, 8.44, 1.82], "Al4": [0.0, 4.82, 3.97], "Al5": [1.04, 0.52, 3.96], "Al6": [10.38, 3.43, 6.96], "Al7": [1.44, 8.41, 1.84], "Al8": [4.09, 1.99, 5.47], "Al9": [0.85, 1.63, 9.69], "Al10": [5.42, 4.84, 6.06], "Al11": [10.29, 10.41, 0.1], "Al12": [6.52, 3.32, 3.67], "Al13": [8.09, 8.86, 5.52], "Al14": [4.03, 7.39, 6.82], "Al15": [5.73, 10.06, 4.16], "Al16": [8.5, 2.11, 8.92], "Al17": [7.48, 10.3, 1.66], "Al18": [2.21, 3.86, 5.64], "Al19": [1.38, 2.98, 1.75], "Al20": [2.85, 3.93, 10.62], "Al21": [6.45, 6.98, 9.17], "Al22": [5.55, 5.58, 1.44], "Al23": [3.93, 1.57, 8.52], "Al24": [3.11, 9.58, 5.5], "Al25": [1.36, 7.62, 8.22], "Al26": [2.93, 4.55, 7.99], "Al27": [8.13, 5.8, 4.82], "Al28": [8.09, 5.38, 10.43], "Al29": [6.74, 0.98, 6.61], "Al30": [8.04, 4.92, 7.69], "Al31": [2.77, 5.56, 2.85], "Al32": [5.24, 0.34, 0.28], "Al33": [8.39, 7.1, 2.32], "Al34": [9.85, 7.68, 10.35], "Al35": [8.19, 9.63, 8.49], "Al36": [1.31, 1.1, 6.67], "Al37": [2.24, 10.04, 9.14], "Al38": [3.59, 6.93, 9.96], "Al39": [9.07, 2.25, 4.69], "Al40": [5.78, 6.73, 4.04], "Al41": [5.72, 4.04, 9.25], "Al42": [9.47, 7.08, 7.56], "Al43": [1.74, 6.68, 5.58], "Al44": [10.71, 9.27, 6.23], "Al45": [2.51, 0.35, 1.35], "Al46": [9.08, 4.17, 2.27], "Al47": [4.35, 2.81, 2.24], "Al48": [9.7, 10.02, 3.06], "N49": [9.24, 5.75, 3.33], "N50": [5.91, 3.66, 1.81], "N51": [2.95, 3.99, 1.75], "N52": [4.0, 3.32, 9.25], "N53": [6.61, 4.83, 4.68], "N54": [4.24, -0.02, 9.52], "N55": [9.12, 3.63, 8.21], "N56": [8.16, 6.39, 8.83], "N57": [1.42, 10.25, 5.49], "N58": [4.75, 7.25, 8.58], "N59": [3.85, 3.96, 6.37], "N60": [9.0, 8.8, 7.11], "N61": [6.22, 5.45, 10.39], "N62": [1.72, 5.2, 4.48], "N63": [1.32, 0.25, -0.03], "N64": [2.1, 1.23, 8.31], "O65": [7.52, 2.08, 5.53], "O66": [9.13, 9.28, 9.92], "O67": [1.01, 9.34, 7.9], "O68": [10.09, 1.07, 3.94], "O69": [2.93, 7.86, 5.21], "O70": [4.04, 9.2, 6.99], "O71": [0.74, 9.66, 2.88], "O72": [10.42, 1.7, 6.7], "O73": [3.06, 9.29, 1.68], "O74": [5.86, 9.45, 1.0], "O75": [5.13, 6.57, 5.79], "O76": [7.7, 0.71, 8.09], "O77": [1.78, 1.45, 2.58], "O78": [8.43, 8.83, 2.4], "O79": [6.71, 9.99, 5.69], "O80": [4.35, 7.02, 0.79], "O81": [8.91, 5.81, 6.4], "O82": [6.84, 1.05, 0.6], "O83": [5.02, 1.48, 6.99], "O84": [0.05, 3.76, 2.51], "O85": [1.3, 4.02, 7.21], "O86": [2.51, 6.42, 7.27], "O87": [9.2, 0.27, 1.57], "O88": [2.66, 5.43, 9.67], "O89": [10.09, 3.72, 5.17], "O90": [0.35, 7.38, 6.38], "O91": [10.68, 6.99, 8.93], "O92": [6.71, 6.59, 2.32], "O93": [8.23, 2.95, 3.2], "O94": [8.49, 3.98, 0.65], "O95": [4.47, 5.87, 3.07], "O96": [2.22, 2.11, 5.33], "O97": [6.73, 0.32, 3.23], "O98": [5.18, 8.48, 3.53], "O99": [2.46, 8.22, 9.53], "O100": [0.21, 8.56, 0.61], "O101": [9.58, 9.32, 4.72], "O102": [4.84, 2.6, 3.97], "O103": [6.29, 4.57, 7.62], "O104": [1.75, 6.79, 2.25], "O105": [9.85, 1.3, 9.79], "O106": [1.32, 3.09, -0.06], "O107": [6.67, 8.85, 8.88], "O108": [7.43, 7.43, 4.73], "O109": [4.07, 1.28, 1.29], "O110": [8.97, 6.67, 0.65], "O111": [4.11, 0.18, 4.8], "Cl112": [6.93, 2.8, 9.66]}}, "gap_in_hse06_ev": 4.52, "gap_in_r2scan_ev": 3.7, "levels": [{"charges": "+1/0", "above_valence_edge_in_hse06_ev": 4.35, "below_conduction_edge_in_hse06_ev": 0.17, "above_valence_edge_in_r2scan_ev": 3.7, "notes_on_hse06": ["Here a carrier lies mainly on the film's atoms beyond the defect's first neighbours at charge 0, in a trap that the film has anyway or that the defect made."]}, {"charges": "0/−1", "above_valence_edge_in_hse06_ev": 4.21, "below_conduction_edge_in_hse06_ev": 0.31, "above_valence_edge_in_r2scan_ev": 3.66, "notes_on_hse06": ["Here a carrier lies mainly on the film's atoms beyond the defect's first neighbours at charge 0 and −1, in a trap that the film has anyway or that the defect made."]}, {"charges": "+1/−1", "above_valence_edge_in_hse06_ev": 4.28, "below_conduction_edge_in_hse06_ev": 0.24, "above_valence_edge_in_r2scan_ev": 3.68, "notes_on_hse06": ["Here a carrier lies mainly on the film's atoms beyond the defect's first neighbours at charge −1, in a trap that the film has anyway or that the defect made."]}], "states_in_hse06": [{"charge": "+1", "unpaired_electrons": 0, "lowest_of_the_charges_tried_at_fermi_levels": "below 4.28 eV", "formation_energy_in_hse06_ev": 0.95, "formation_energy_in_r2scan_ev": 1.64, "correction_included_in_hse06_ev": 0.27, "bonds_of_the_added_Cl": "Al at 2.17, Al at 2.36 Å", "unpaired_electrons_tried_in_either_method": [0], "starts": {"HSE06": 1, "r²SCAN": 7}, "largest_force_ev_per_angstrom": 0.017, "relaxed_positions_of_atoms_that_moved_over_0.15_angstrom": {"Al2": [7.16, 2.75, 1.01], "Al6": [10.32, 3.59, 6.86], "Al16": [9.17, 1.81, 8.3], "Al39": [8.95, 2.26, 4.48], "Al41": [5.5, 4.29, 9.21], "N52": [3.86, 3.42, 9.21], "O72": [10.43, 1.76, 6.96], "O76": [7.9, 0.62, 7.9], "O82": [6.85, 1.04, 0.77], "O93": [8.12, 2.95, 2.99], "O105": [10.02, 1.17, 9.68], "Cl112": [6.63, 2.46, 9.48]}}, {"charge": "0", "unpaired_electrons": 1, "carriers": "some trapped elsewhere in the film", "formation_energy_in_hse06_ev": 5.29, "formation_energy_in_r2scan_ev": 5.34, "bonds_of_the_added_Cl": "Al at 2.23, Al at 2.29 Å", "atoms_with_most_spin": [{"atom": "Al26", "spin": 0.25, "from_the_added_atom_angstrom": 4.4, "bonds": "O at 1.95, O at 2.01, N at 2.02, O at 2.04, N at 2.07 Å"}, {"atom": "Al41", "spin": 0.25, "from_the_added_atom_angstrom": 2.3, "bonds": "O at 1.82, N at 1.89, N at 1.91, Cl at 2.29 Å"}], "other_minima": [{"uncorrected_energy_over_this_in_hse06_ev": 0.09, "unpaired_electrons": 1}], "unpaired_electrons_tried_in_either_method": [1], "starts": {"HSE06": 3, "r²SCAN": 12}, "largest_force_ev_per_angstrom": 0.036, "relaxed_positions_of_atoms_that_moved_over_0.15_angstrom": {"Al2": [7.05, 2.81, 0.83], "Al6": [10.38, 3.6, 6.91], "Al9": [0.99, 1.57, 9.74], "Al12": [6.41, 3.44, 3.6], "Al16": [9.17, 1.83, 8.32], "Al39": [8.96, 2.28, 4.55], "Al41": [5.33, 4.44, 9.07], "N52": [3.81, 3.31, 9.28], "O72": [10.43, 1.77, 6.97], "O76": [7.9, 0.63, 7.94], "O88": [2.55, 5.51, 9.75], "O93": [8.12, 2.99, 3.1], "O97": [6.83, 0.23, 3.31], "O105": [10.02, 1.16, 9.68], "Cl112": [6.59, 2.55, 9.42]}}, {"charge": "−1", "unpaired_electrons": 0, "carriers": "some trapped elsewhere in the film", "lowest_of_the_charges_tried_at_fermi_levels": "above 4.28 eV", "formation_energy_in_hse06_ev": 9.51, "formation_energy_in_r2scan_ev": 9.0, "correction_included_in_hse06_ev": 0.18, "bonds_of_the_added_Cl": "Al at 2.24, Al at 2.29 Å", "shortest_new_or_shortened_unbridged_contacts_between_the_films_cations": ["Al38–Al41 at 2.75 Å"], "trapped_pairs": [{"what": "a pair of electrons", "mainly_on": [{"atom": "Al20", "share": 0.17, "from_the_added_atom_angstrom": 4.1, "bonds": "O at 1.91, N at 1.93, O at 1.94, N at 2.02 Å"}, {"atom": "Al38", "share": 0.15, "from_the_added_atom_angstrom": 5.0, "bonds": "O at 1.77, O at 1.83, N at 1.91, O at 2.00, Al at 2.75 Å"}, {"atom": "Al41", "share": 0.12, "from_the_added_atom_angstrom": 2.3, "bonds": "N at 1.88, N at 1.93, O at 1.93, Cl at 2.29, Al at 2.75 Å"}]}], "other_minima": [{"uncorrected_energy_over_this_in_hse06_ev": 0.87, "unpaired_electrons": 2}], "unpaired_electrons_tried_in_either_method": [0, 2], "starts": {"HSE06": 2, "r²SCAN": 20}, "largest_force_ev_per_angstrom": 0.025, "relaxed_positions_of_atoms_that_moved_over_0.15_angstrom": {"Al2": [7.06, 2.85, 0.84], "Al3": [4.7, 8.57, 1.88], "Al6": [10.2, 3.66, 6.85], "Al9": [1.05, 1.59, 9.74], "Al12": [6.39, 3.47, 3.6], "Al16": [9.15, 1.83, 8.35], "Al20": [2.86, 4.23, 10.6], "Al25": [1.56, 7.29, 8.59], "Al26": [2.73, 4.55, 7.9], "Al30": [7.87, 4.9, 7.71], "Al38": [3.71, 6.72, 10.1], "Al39": [8.93, 2.24, 4.52], "Al41": [5.22, 4.54, 9.39], "Al44": [10.77, 9.11, 6.25], "N52": [3.69, 3.41, 9.07], "N59": [3.77, 3.9, 6.24], "N61": [6.38, 5.59, 10.43], "O67": [1.22, 8.97, 7.91], "O72": [10.37, 1.82, 6.98], "O76": [7.85, 0.63, 8.03], "O80": [4.53, 7.22, 0.84], "O81": [8.93, 5.62, 6.4], "O82": [6.88, 1.12, 0.76], "O85": [1.17, 4.07, 7.04], "O88": [2.2, 5.59, 9.43], "O89": [10.03, 3.63, 5.05], "O90": [0.19, 7.23, 6.15], "O93": [8.09, 2.97, 3.08], "O97": [6.85, 0.26, 3.36], "O99": [2.62, 8.16, 9.76], "O103": [6.1, 4.76, 7.69], "O105": [10.06, 1.2, 9.69], "Cl112": [6.42, 2.59, 9.47]}}]}